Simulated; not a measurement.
{"formula": "Sr3Mn2PuO9", "space_group": "P-3m1", "property": "magnetic ordering temperature, exchange couplings and magnons", "method": {"name": "r²SCAN+U (U = 1.7 eV on Mn and 1 eV on Pu) fit to collinear orders' energies, with a classical Monte Carlo", "program": "The DFT code and UppASD 6.0.2", "known_error": "On oxides and fluorides with a U it was mostly too low, and came within a quarter of the measured ordering temperature for 7 of 9 in our first test but only 1 of 11 in a second, where it gave 0.1 to 2 times the measured one, and it was far too high for a ferromagnetic iodide."}, "notes": ["These values belong to the calculated collinear order, which may well not be the real one, and another order would have others.", "The couplings are from the energies of collinear orders, with the relaxed crystal held. 18 runs were made, in cells of up to 30 atoms. The k-meshes have 48 to 108 points. The order's distortion, which is averaged out of the structure, is left out of these runs too. It lowers the calculated order, so the model can understate that order's stability and its ordering temperature.", "The Curie–Weiss temperature is much rougher than an ordering temperature, and can have the wrong sign where couplings compete.", "With a U the couplings and magnons may still be too strong. Classical spins order too low, which can hide that in the temperature.", "The remaining notes are on the crystal's structure and ground state.", "In our tests on oxides, the gap in r²SCAN with a U missed measured ones by 0.5 eV on average, and was about as often too wide as too narrow.", "r²SCAN+U can choose the wrong magnetic order, or give one to a crystal that really has none."], "caution": "Some of these results are doubtful; see the notes after them.", "values": {"neel_temperature_K": null}, "structure": {"cell": {"a": 5.591, "c": 7.052}, "sites": [["Sr", "1a", 0, 0, 0], ["Sr", "2d", "1/3", "2/3", 0.2929], ["Mn", "2d", "1/3", "2/3", 0.8422], ["Pu", "1b", 0, 0, 0.5], ["O", "3e", 0.5, 0, 0], ["O", "6i", 0.1759, 0.8241, 0.687]], "relaxed_in": "r²SCAN+U (U = 1.7 eV on Mn and 1 eV on Pu)", "starting_structure": "a calculated one from the Alexandria database"}, "ground_state": {"method": "r²SCAN+U", "program": "dft", "energy_above_hull_meV_per_atom": 70, "magnetic_order": "antiferromagnetic"}, "notes_on_the_results": {"notes": ["The fit is too poor for any of the figures below to be given as a value. Such a misfit comes from couplings of more than two spins, from orbitals that are filled differently in different orders, or from longer couplings than could be fitted.", "They are fitted to E = −Σ J e·e over pairs of unit vectors, so a positive J favours parallel spins. There are 7 couplings, out to 6.8 Å, which take in those of longer bonds. Of the couplings, 3 are too small to tell from none, and taken as none. The fit misses the energies by 7.2 meV per spin, where those energies span 46 meV per spin. The spins are Mn 3.0 and Pu 4.0 μB, by the orders' net moments. Spin–orbit coupling is left out, and the functional describes the f moments of Pu badly, so what follows may be far from the truth.", "The chief couplings in meV, each with the first atom's number of such neighbours and how their spins lie: Mn–Pu +3.41 (3 at 4.03 Å, 33% opposed); Mn–Mn −7.13 (6 at 5.59 Å, 67% opposed), +6.90 (3 at 5.81 Å, 67% opposed), −4.84 (3 at 6.83 Å, opposed).", "All of one atom's couplings add up to: Mn +25.3, Pu +6.83 meV. In such a sum each counts as positive where it favours this order. In the model, parallel spins lie 15 meV per spin above this order, with the structure held.", "Cooled in UppASD, the model ends in a spiral or canted state, 3.3 meV per spin below this order. That gain is 25.4% of the cooled state's energy. In that state the Mn–Mn pairs at 5.81 Å that are opposed in this order have a mean cosine of +0.91, and the Mn–Mn pairs at 5.81 Å that are parallel in this order have a mean cosine of −0.67. The gain is under twice what the fit misses its own energies by, so it doesn't show which state is really lower.", "In a classical Monte Carlo (UppASD) the cooled state orders at 71 K, against 138 K in mean field. That state isn't the collinear order that was calculated. The Curie–Weiss temperature is −19 K for these classical spins.", "With the same couplings, quantum spins that all had one S would have mean-field and Curie–Weiss temperatures (S + 1)/S times as large as these classical ones. But the model's moments differ in size, and if the real spins do too, no such factor holds.", "The remaining notes are on the crystal's structure and ground state.", "The ground state's moments on plutonium are the spins alone, without the orbital moments that spin–orbit coupling brings. The real moments on plutonium, and their order, may be quite different, or they may vanish.", "An order of the f orbitals strains the crystal by up to 0.3% and shifts atoms by up to 0.05 Å, which is averaged out in the structure that is given."]}, "run_times": {"this_property": ["r²SCAN+U single point, 15 runs (30 atoms, spin-polarised): from 50 s to 7.9 min (both of those: 48 k-points) on 16 vCPUs, summing to 54 min.", "r²SCAN+U single point, 3 runs (15 atoms, 108 k-points, spin-polarised): 2.7 to 7.3 min each on 4 vCPUs (Intel Xeon), summing to 17 min.", "UppASD, classical Heisenberg Monte Carlo temperature scan with the model's ground state (6 spins and 36 couplings per cell, supercells of some thousands of spins): 34 s on 16 vCPUs (AMD EPYC).", "Together these used 16 vCPU-hours."]}}